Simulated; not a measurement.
{"formula": "Zr2FeZn", "space_group": "P4/mmm", "property": "magnetocrystalline anisotropy and orbital moments", "method": {"name": "r²SCAN with spin–orbit coupling, in the projected form, by second variation, summed by tetrahedra", "program": "dft", "known_error": "On 20 ferromagnetic metals in our tests, given their measured structures and orders, it had the measured easy direction for 16 and the anisotropy constant within a factor of two for 10, but another order can reverse its sign. r²SCAN has no unique form for spins that can tilt. On 60 random magnets with small cells, in the DFT code but with smearing, older PAW data and coarser k-meshes, the spin–orbit part in its multicollinear form, which we trust less, differed from the projected form's by a median of 21%, and had the other sign for 6. In the projected form, second variation came within 10% of self-consistent runs for 56 of the 58 of those that had both."}, "notes": ["The anisotropy is for 0 K, and includes the dipolar energy. We haven't tested the orbital moments against measurements.", "The remaining notes are on the crystal's structure and ground state.", "r²SCAN puts the magnetic metals Cr, Fe and Co too low in energy beside many of their compounds, so one that has been made can seem unstable, most of all where that element is among its competing phases.", "r²SCAN can give a metal moments that are too large, or that the real one lacks, and can choose the wrong order."], "structure": {"cell": {"a": 3.285, "c": 6.523}, "sites": [["Zr", "2g", 0, 0, 0.2359], ["Fe", "1c", 0.5, 0.5, 0], ["Zn", "1d", 0.5, 0.5, 0.5]], "relaxed_in": "r²SCAN", "starting_structure": "a calculated one from the Alexandria database"}, "values": {"anisotropy_constant_MJ_per_m3": 0.1, "anisotropy_energy_meV_per_magnetic_atom": 0.045, "easy_axis": "c", "direction_is_clear_of_the_k_point_error": true, "spin_magnetisation_T": 0.07, "orbital_moments_μB": {"spins along c": {"Zr": -0.017, "Fe": 0.043}, "spins along a": {"Zr": -0.016, "Fe": 0.035}}}, "ground_state": {"method": "r²SCAN", "program": "dft", "energy_above_hull_meV_per_atom": 52, "magnetic_order": "ferrimagnetic"}, "notes_on_the_results": {"notes": ["Spin–orbit coupling is added to the collinear state by second variation. In r²SCAN the spin moments within atomic spheres are Zr −0.37, Fe 1.86, Zn −0.04 μB. The magnetic atoms are taken to be those of Fe.", "The easy axis is c. Spins at right angles to it, along a, cost 0.045 meV per magnetic atom more, so K = 0.104 MJ/m³, to within about 0.040 from the k-points and how they are summed.", "In meV per magnetic atom, the energy along a less that along c is made of +0.075 from spin–orbit coupling in second variation with smearing, −0.018 from removing the smearing and −0.011 from the dipolar fields between the atoms (without a sample's shape). Half the change in each element's spin–orbit energy is Zr −0.007, Fe +0.074, Zn +0.009. That splits what two elements cause together equally between them, and would add up to the first part if second order were exact.", "Orbital moments are means over a site's atoms, projected on orthogonalised (Löwdin) atomic orbitals, in second variation, and positive where parallel to the atom's spin.", "The anisotropy field 2|K|/M would be 3.69 T and the hardness 5.11, but no field, magnetic hardness or energy product is given as a value where μ₀M is under 0.2 T.", "The dipolar part is summed over the spin density of the run without spin–orbit coupling. It leaves out each atom's field on itself, taking an atom to be all the points that lie nearest to it. With touching spheres as the atoms, it would be −0.010 meV per magnetic atom, in place of −0.011.", "In its projected form, r²SCAN sees the spin density only along the direction that is being tested, so a tilt of the spins away from that direction has no exchange field.", "The finest k-mesh has 4,096 points. The directions' energies are summed on it by tetrahedra, which have no smearing but converge more slowly with the k-mesh. The density, the spin and orbital moments and the elements' shares have a Gaussian smearing of 0.1 eV. The PAW data and the cutoff, of 561 eV, are the defaults of the DFT code."]}, "run_times": {"this_property": ["r²SCAN single point (4 atoms, 512 k-points, spin-polarised): 14 s on 4 vCPUs (Intel Xeon).", "NumPy and SciPy, dipolar sum over the spin density: 2 s on 4 vCPUs (Intel Xeon).", "r²SCAN single point with force-theorem magnetic anisotropy, continued from the converged state (4 atoms, 512 k-points, 4,096-point k-mesh for the non-self-consistent bands, spin-polarised): 80 s on 4 vCPUs (Intel Xeon).", "Together these used 6.4 vCPU-minutes."]}}